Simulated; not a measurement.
{"formula": "InAs", "space_group": "F-43m", "property": "an insulator's onset of absorption, refractive index and limiting solar efficiency", "method": {"name": "an absorption spectrum, starting from the crystal as relaxed in r²SCAN+rVV10", "program": "dft", "settings": {"gap": "HSE06", "wavelength": 589, "thickness": 500}, "run_in": "r²SCAN+rVV10", "in_general": "Direct transitions are summed as independent particles, usually on r²SCAN's bands, and all are moved by one shift, to the chosen method's least direct gap. Excitons, local fields, phonons and spin–orbit coupling are left out. Abbe numbers are typically a quarter too high, and absorption near the edge is often only half the measured. The DFT code gives the shifted dielectric function and the gap's transitions, from few k-points, since it interpolates by k·p theory. Our own scripts work out the absorption, indices, Kane energy and a film's limiting efficiency under NREL's ASTM G173 spectrum."}, "caution": "Some of these results are doubtful; see the notes after them.", "structure": {"cell": {"a": 6.083}, "sites": [["In", "4a", 0, 0, 0], ["As", "4c", 0.25, 0.25, 0.25]], "relaxed_in": "r²SCAN+rVV10", "starting_structure": "a measured one from the Crystallography Open Database"}, "values": {"photon_energy_at_which_absorption_reaches_1_per_μm_in_eV": null, "height_of_the_onset_of_absorption_above_the_band_gap_in_eV": null, "Kane_energy_of_the_transition_across_the_least_direct_gap_in_eV": null, "spread_of_the_onset_of_absorption_between_polarisations_in_eV": null, "absorption_coefficient_at_589_nm_in_per_μm": null, "limiting_solar_efficiency_of_a_film_500_nm_thick_in_%": null, "refractive_index_at_589_nm": null, "refractive_index_at_589_nm_if_that_lies_below_the_direct_gap": null, "long-wave_refractive_index_by_independent_particles": null, "electronic_permittivity_by_independent_particles": null, "birefringence_at_589_nm": null, "birefringence_at_589_nm_if_that_lies_below_the_direct_gap": null, "long-wave_birefringence_by_independent_particles": null, "Abbe_number": null}, "notes_on_the_results": {"notes": ["Optical spectrum by independent particles, in the DFT code with r²SCAN+rVV10, without excitons, local fields, phonons or spin–orbit coupling. Every transition is moved up by 0.30 eV, which makes the least direct gap the same as in HSE06, 0.43 eV. That is also its band gap.", "The transition across r²SCAN+rVV10's least direct gap, at Γ, is allowed: its Kane energy 2|p|²/m is 14.99 eV, as a mean over polarisations. That is summed over the 3 transitions within about 0.03 eV of the lowest.", "Averaged over polarisations, absorption reaches 1 per μm (10⁴ cm⁻¹) at 0.49 eV, which is 0.07 eV above the band gap of 0.43 eV, and 10 per μm at 2.04 eV. At 589 nm (2.10 eV) it is 11 per μm.", "Up to 7 eV, the mean ε₂ has peaks of 13 at 2.7 eV, 28 at 4.6 eV and 10 at 6.1 eV.", "With the ions held, the mean permittivity is 12.22 in the static limit, for a long-wave index of 3.50. At 589 nm the refractive index is 3.85. That photon's energy lies above the direct gap, so the index there is the real part of a complex one, and can change fast with the wavelength. The index rises by 0.7262 from 656 to 486 nm, for an Abbe number of 3.9, which doesn't count, since the crystal absorbs at or near those wavelengths.", "Sunlight (AM1.5G) offers 66.8 mA/cm² above the band gap of 0.43 eV, of which a film 500 nm thick on a mirror, with no reflection at its front, absorbs 63.8. With only the radiative loss of a perfect absorber with that gap, the film's efficiency would be 10.5%.", "The shift exceeds the gap that it corrects, so the strength of the absorption near the edge is uncertain.", "The unshifted direct gap is under 0.15 eV. The dipoles grow as one over that gap, and a shift doesn't shrink them, so the absorption near the edge can be far too high. These values therefore don't count as results."]}, "run_times": {"this_calculation": ["HSE06 single point with band energies, 2 runs (2 atoms, 7×7×7 k-mesh): 31 s (bands at 1 k-point) and 31 s (bands at 2 k-points) on 16 vCPUs (Intel Xeon).", "r²SCAN+rVV10 single point with independent-particle optics, 2 runs (2 atoms, 8×8×8 k-mesh): 5 s (1 k-point for the optics, 4 empty bands) and 14 s (11 empty bands) on 4 vCPUs (Intel Xeon).", "Together these used 18 vCPU-minutes."]}}